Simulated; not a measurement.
{"series": "Responses to fields and strains: Fluorite oxides with 2 Lu on cation sites and 1 anion vacancy, in a cell of 32 formula units, as a (001) film at +2% strain", "what_changes": "the host", "about": "These values are gathered from the members' own records, and the series may have further members that aren't given here. A pair of members is compared in the methods that have both. The methods disagree on it if two put it in opposite orders, each by more than any stated margin, and it's otherwise too close to tell if one is within that margin. Signs are counted likewise. A percentage is null where the mean size is within the margin. Agreement between methods doesn't show that they're right.", "quantities": [{"quantity": "the polar phase's static permittivity normal to the film", "methods_and_checks": ["DFT, for one domain at 0 K, from structures that the learned potential PET-MAD proposed. Each functional has its own relaxations. Against measurements, the static permittivity of stress-free cells in r²SCAN+rVV10 had errors of −31 to +145% (8 values) in HfO2 and its alloys and −11 to +27% (6 values) in ZrO2 and its alloys."], "members": [{"member": "Hf0.5Zr0.5O2", "r²SCAN+rVV10": 25.8, "r²SCAN": 27.0, "PBEsol": 26.8, "LDA": 24.7}, {"member": "HfO2", "r²SCAN+rVV10": 23.4, "r²SCAN": 24.8, "PBEsol": 24.5, "LDA": 22.6}, {"member": "ZrO2", "r²SCAN+rVV10": 29.0, "r²SCAN": 30.2, "PBEsol": 29.7, "LDA": 27.3}], "agreement": {"margin": 0.3, "all methods": {"on_each_member's_sign": {"agree": 3, "disagree": 0}, "on_each_pair's_order": {"agree": 3, "disagree": 0}}, "r²SCAN against r²SCAN+rVV10": {"on_each_member's_sign": {"agree": 3, "disagree": 0}, "on_each_pair's_order": {"agree": 3, "disagree": 0}, "mean_difference": 1.27, "mean_absolute_difference_as_percent_of_the_mean_size": 4.9, "mean_absolute_difference_in_changes_between_members_as_percent_of_their_mean_size": 3.6}, "PBEsol against r²SCAN+rVV10": {"on_each_member's_sign": {"agree": 3, "disagree": 0}, "on_each_pair's_order": {"agree": 3, "disagree": 0}, "mean_difference": 0.933, "mean_absolute_difference_as_percent_of_the_mean_size": 3.6, "mean_absolute_difference_in_changes_between_members_as_percent_of_their_mean_size": 7.1}, "LDA against r²SCAN+rVV10": {"on_each_member's_sign": {"agree": 3, "disagree": 0}, "on_each_pair's_order": {"agree": 3, "disagree": 0}, "mean_difference": -1.2, "mean_absolute_difference_as_percent_of_the_mean_size": 4.6, "mean_absolute_difference_in_changes_between_members_as_percent_of_their_mean_size": 16.1}}}, {"quantity": "the polar phase's e33, in C/m²", "methods_and_checks": ["DFT, for one domain at 0 K, from structures that the learned potential PET-MAD proposed. Each functional has its own relaxations. Signs are for an axis along the polarisation, as counted from the fluorite structure. This quantity wasn't checked against measurements in HfO2 or ZrO2."], "members": [{"member": "Hf0.5Zr0.5O2", "r²SCAN+rVV10": -1.92, "r²SCAN": -1.86, "PBEsol": -1.85, "LDA": -1.95}, {"member": "HfO2", "r²SCAN+rVV10": -1.89, "r²SCAN": -1.92, "PBEsol": -1.83, "LDA": -1.86}, {"member": "ZrO2", "r²SCAN+rVV10": -2.02, "r²SCAN": -1.9, "PBEsol": -1.93, "LDA": -2.08}], "agreement": {"margin": 0.015, "all methods": {"on_each_member's_sign": {"agree": 3, "disagree": 0}, "on_each_pair's_order": {"agree": 1, "disagree": 2}}, "r²SCAN against r²SCAN+rVV10": {"on_each_member's_sign": {"agree": 3, "disagree": 0}, "on_each_pair's_order": {"agree": 1, "disagree": 2}, "mean_difference": 0.05, "mean_absolute_difference_as_percent_of_the_mean_size": 3.6, "mean_absolute_difference_in_changes_between_members_as_percent_of_their_mean_size": 115.4}, "PBEsol against r²SCAN+rVV10": {"on_each_member's_sign": {"agree": 3, "disagree": 0}, "on_each_pair's_order": {"agree": 3, "disagree": 0}, "mean_difference": 0.0733, "mean_absolute_difference_as_percent_of_the_mean_size": 3.8, "mean_absolute_difference_in_changes_between_members_as_percent_of_their_mean_size": 23.1}, "LDA against r²SCAN+rVV10": {"on_each_member's_sign": {"agree": 3, "disagree": 0}, "on_each_pair's_order": {"agree": 3, "disagree": 0}, "mean_difference": -0.02, "mean_absolute_difference_as_percent_of_the_mean_size": 2.1, "mean_absolute_difference_in_changes_between_members_as_percent_of_their_mean_size": 69.2}}}, {"quantity": "the polar phase's d33 with its plane clamped, in pm/V", "methods_and_checks": ["DFT, for one domain at 0 K, from structures that the learned potential PET-MAD proposed. Each functional has its own relaxations. Signs are for an axis along the polarisation, as counted from the fluorite structure. This quantity wasn't checked against measurements in HfO2 or ZrO2."], "members": [{"member": "Hf0.5Zr0.5O2", "r²SCAN+rVV10": -5.49, "r²SCAN": -5.31, "PBEsol": -5.52, "LDA": -5.64}, {"member": "HfO2", "r²SCAN+rVV10": -5.24, "r²SCAN": -5.37, "PBEsol": -5.32, "LDA": -5.2}, {"member": "ZrO2", "r²SCAN+rVV10": -5.92, "r²SCAN": -5.55, "PBEsol": -5.88, "LDA": -6.15}], "agreement": {"margin": 0.05, "all methods": {"on_each_member's_sign": {"agree": 3, "disagree": 0}, "on_each_pair's_order": {"agree": 2, "disagree": 1}}, "r²SCAN against r²SCAN+rVV10": {"on_each_member's_sign": {"agree": 3, "disagree": 0}, "on_each_pair's_order": {"agree": 2, "disagree": 1}, "mean_difference": 0.14, "mean_absolute_difference_as_percent_of_the_mean_size": 4.1, "mean_absolute_difference_in_changes_between_members_as_percent_of_their_mean_size": 73.5}, "PBEsol against r²SCAN+rVV10": {"on_each_member's_sign": {"agree": 3, "disagree": 0}, "on_each_pair's_order": {"agree": 3, "disagree": 0}, "mean_difference": -0.0233, "mean_absolute_difference_as_percent_of_the_mean_size": 0.9, "mean_absolute_difference_in_changes_between_members_as_percent_of_their_mean_size": 17.6}, "LDA against r²SCAN+rVV10": {"on_each_member's_sign": {"agree": 3, "disagree": 0}, "on_each_pair's_order": {"agree": 3, "disagree": 0}, "mean_difference": -0.113, "mean_absolute_difference_as_percent_of_the_mean_size": 2.5, "mean_absolute_difference_in_changes_between_members_as_percent_of_their_mean_size": 39.7}}}, {"quantity": "the tetragonal phase's static permittivity normal to the film, with its fourfold axis in the film's plane", "methods_and_checks": ["DFT, for one domain at 0 K, from structures that the learned potential PET-MAD proposed. Each functional has its own relaxations. Against measurements, the static permittivity of stress-free cells in r²SCAN+rVV10 had errors of −31 to +145% (8 values) in HfO2 and its alloys and −11 to +27% (6 values) in ZrO2 and its alloys."], "members": [{"member": "Hf0.5Zr0.5O2", "note": "In r²SCAN+rVV10 the tetragonal cell has distorted with the cell's own period, and only 0% of the Hf and Zr that could have eight bonds keep them. That can halve its permittivity.", "r²SCAN+rVV10": 19.1}, {"member": "HfO2", "note": "In every method the tetragonal cell has distorted with the cell's own period, and only 4 to 8% of the Hf and Zr that could have eight bonds keep them. That can halve its permittivity.", "r²SCAN+rVV10": 26.9, "r²SCAN": 27.4, "PBEsol": 28.1, "LDA": 26.5}]}, {"quantity": "the monoclinic phase's static permittivity normal to the film, with its long axis (when stress-free) in the film's plane and its twofold axis in the film's plane", "methods_and_checks": ["DFT, for one domain at 0 K, from structures that the learned potential PET-MAD proposed. Each functional has its own relaxations. Against measurements, the static permittivity of stress-free cells in r²SCAN+rVV10 had errors of −31 to +145% (8 values) in HfO2 and its alloys and −11 to +27% (6 values) in ZrO2 and its alloys."], "members": [{"member": "Hf0.5Zr0.5O2", "r²SCAN+rVV10": 20.3, "r²SCAN": 20.8, "PBEsol": 21.4, "LDA": 20.3}, {"member": "HfO2", "r²SCAN+rVV10": 19.1, "r²SCAN": 19.5, "PBEsol": 20.3, "LDA": 19.4}, {"member": "ZrO2", "r²SCAN+rVV10": 21.6, "r²SCAN": 22.0, "PBEsol": 22.6, "LDA": 21.3}], "agreement": {"margin": 0.2, "all methods": {"on_each_member's_sign": {"agree": 3, "disagree": 0}, "on_each_pair's_order": {"agree": 3, "disagree": 0}}, "r²SCAN against r²SCAN+rVV10": {"on_each_member's_sign": {"agree": 3, "disagree": 0}, "on_each_pair's_order": {"agree": 3, "disagree": 0}, "mean_difference": 0.433, "mean_absolute_difference_as_percent_of_the_mean_size": 2.1, "mean_absolute_difference_in_changes_between_members_as_percent_of_their_mean_size": 4.0}, "PBEsol against r²SCAN+rVV10": {"on_each_member's_sign": {"agree": 3, "disagree": 0}, "on_each_pair's_order": {"agree": 3, "disagree": 0}, "mean_difference": 1.1, "mean_absolute_difference_as_percent_of_the_mean_size": 5.4, "mean_absolute_difference_in_changes_between_members_as_percent_of_their_mean_size": 8.0}, "LDA against r²SCAN+rVV10": {"on_each_member's_sign": {"agree": 3, "disagree": 0}, "on_each_pair's_order": {"agree": 3, "disagree": 0}, "mean_difference": 0.0, "mean_absolute_difference_as_percent_of_the_mean_size": 1.0, "mean_absolute_difference_in_changes_between_members_as_percent_of_their_mean_size": 24.0}}}]}